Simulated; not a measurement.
{"formula": "LiUSiO5", "space_group": "C2/c", "property": "effective masses", "method": {"name": "r²SCAN+U without spin–orbit coupling or phonons, as the bare bands' conductivity masses, averaged over each edge's carriers at 300 K", "program": "The DFT code and BoltzTraP2 26.3.1"}, "notes": ["A carrier's mass is the harmonic mean over directions.", "The distance to the next band is the least at one k-point, among the states within 0.1 eV of the edge.", "The moments are held in their order, which a real crystal may have lost at 300 K. Another order, even of nearly the same energy, can halve or double a heavy mass.", "Values are capped at 50 mₑ. A heavier mass is only rough, and the interpolation's noise can make it far too light.", "These masses can depend strongly on the U, and with the same U two codes differed by a quarter in one of our tests. Real carriers in such a crystal may hop as small polarons, which are left out.", "In reality an actinide's 5f bands are much changed by spin–orbit coupling and by correlation, which are left out, so the figures for any edge that is made of them are only a rough guide.", "Coordinates of k are in the reciprocal axes of the conventional cell.", "The remaining notes are on the crystal's structure and ground state.", "The ground state's moments on uranium are the spins alone, without the orbital moments that spin–orbit coupling brings. The real moments on uranium, and their order, may be quite different, or they may vanish.", "In our tests on UO₂, CeO₂ and CeF₃, the gap in r²SCAN+U was about 1 to 3 eV too narrow (against the measured gaps in Chen and Kaltsoyannis, J. Phys. Chem. C 126, 11426, 2022; Lukens et al., Chemical Science, 2023; and Itoh et al., Journal of Luminescence, 2009).", "With spin–orbit coupling a gap in r²SCAN+U is usually too narrow, so it needn't be nearer the real one than the gap without.", "r²SCAN+U can choose the wrong magnetic order, or give one to a crystal that really has none."], "caution": "Some of these results are doubtful; see the notes after them.", "structure": {"cell": {"a": 7.905, "b": 8.236, "c": 7.916, "beta": 119.57}, "sites": [["Li", "4e", 0, 0.3262, 0.25], ["U", "4a", 0, 0, 0], ["Si", "4e", 0, 0.6378, 0.25], ["O", "4e", 0, 0.0934, 0.25], ["O", "8f", 0.0102, 0.2483, 0.587], ["O", "8f", 0.1833, 0.4884, 0.8475]], "relaxed_in": "r²SCAN+U (U = 1 eV on uranium)", "starting_structure": "a calculated one from the Alexandria database"}, "values": {"electron_mass_mₑ": 3.9, "electron_masses_by_direction_mₑ": {"along c": 1.4, "along b": "over 50", "normal to the bc plane": "over 50"}, "electron_density_of_states_mass_mₑ": 11, "effective_density_of_conduction_states_at_300_K_per_cm3": 9.4e+20, "conduction_bottom_at": "Γ", "distance_to_the_next_conduction_band_of_its_spin_eV": 0.05, "hole_mass_mₑ": "over 50", "hole_masses_by_direction_mₑ": {"at 5° from the normal to the ab plane": "over 50", "across that direction": "over 50"}, "hole_density_of_states_mass_mₑ": 43, "effective_density_of_valence_states_at_300_K_per_cm3": 7e+21, "valence_top_at": "zone-boundary point k = (0, 0, 0.5)", "distance_to_the_next_valence_band_of_its_spin_eV": 1.12}, "ground_state": {"method": "r²SCAN+U", "program": "dft", "energy_above_hull_meV_per_atom": 17, "magnetic_order": "antiferromagnetic"}, "notes_on_the_results": {"notes": ["Electrons, whose edge lies at Γ: 1.36 mₑ along c, 60 along b and 77 normal to the bc plane, with a harmonic mean of 3.93. Their density-of-states mass, with all bands and valleys, is 11.2 mₑ. At the edge's own wavevector, the next band of its spin lies 0.14 eV higher. Among the states within 0.1 eV of the edge, that vertical distance falls to about 0.05 eV.", "The valence band comes within 0.02 eV of its top at Γ too.", "Holes, whose edge lies at the zone-boundary point k = (0, 0, 0.5): 5400 mₑ at 5° from the normal to the ab plane and 1400 across that direction, with a harmonic mean of 1800. Their band comes within 0.02 eV of that edge at Γ, where the gap counts as direct. Their density-of-states mass, with all bands and valleys, is 42.9 mₑ. At the edge's own wavevector, the next band of its spin lies 1.21 eV lower. Among the states within 0.1 eV of the edge, that vertical distance falls to about 1.12 eV."], "on_the_method": {"known_error": "We have no test on magnets or on bands as narrow as its electrons' and holes', whose masses depend strongly on the functional and the U, and whose real carriers often hop as small polarons."}}, "run_times": {"this_property": ["r²SCAN+U single point with band energies, 5 runs (16 atoms, 175 k-points, spin-polarised): from 28 s (bands at 122 k-points) to 2.3 min (bands at 306 k-points) on 16 vCPUs, summing to 7.9 min.", "BoltzTraP2, band interpolation and Boltzmann transport (16 atoms, 18 bands, 659 irreducible k-points): 15 s on 4 vCPUs (AMD EPYC).", "Together these used 2.1 vCPU-hours."]}}